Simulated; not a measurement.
{"title": "Cu dissolved in IrO₂", "series": ["Cu in conducting borides, oxides and phosphides, between the sites", "Cu in conducting borides, oxides and phosphides, on a metal's site", "Cu in conducting borides, oxides and phosphides, on a non-metal's site", "Guests in IrO₂, between the sites", "Guests in IrO₂, on the Ir site", "Guests in IrO₂, on the O site"], "method": "Plane-wave PAW DFT in our DFT code, in a neutral periodic cell of the ideal crystal, of fixed size, at 0 K, with no zero-point energy or spin–orbit coupling. The learned potential PET-MAD-S 1.6 proposed starting structures, and gives none of the values. r²SCAN relaxed them with quicker settings: a 2×2×2 k-mesh, a smearing of 0.2 eV, coarser grids, larger cores for a host's late metals, and plane waves that fade out around 390 eV. r²SCAN's energies are single points at those structures, on a 5×5×5 mesh (interpolated from a coarser one) with that cutoff at 570 eV and a search for lower electronic and magnetic states, and are extrapolated from a smearing of 0.1 eV to none. PBEsol, RPBE and optB86b-vdW gave single points on the coarse mesh, with spin only where r²SCAN has moments and with those structures stretched to each one's own lattice, and take r²SCAN's correction for the mesh.", "definitions": "A solution energy is that of putting one guest atom in the crystal, and is positive where that costs energy. The guest comes from face-centred cubic Cu. A removed host atom goes to a reservoir at either of two limits. Each is where the host meets that pure element (face-centred cubic Ir; O₂ gas) or, if that comes first, where the other element's vacancies cost nothing. Each method has its own limits, which are named as in r²SCAN. These are outer bounds, which ignore antisites, the host's other compounds and any that the guest would form. A relaxation volume is by how much the defect would swell the crystal at a fixed shape (which the bulk modulus also assumes), from the cell's pressure. The strain energy is roughly what that swelling would take off the solution energy, and hasn't been taken off. A route's highest saddle includes the making of any vacancy, and so is its activation energy in equilibrium, along its easiest direction. Routes and sites that aren't listed aren't compared, and may be lower.", "known_errors": "These solution energies haven't been checked against measurements. Interstitials' barriers in compounds haven't been checked against measurements. In compounds, activation energies were on average 51% off the measured ones, and 9 of 10 were too high. That misses our mark for the values. In tests, a final mesh 1.6 times as dense moved 9 solution energies by 0.03 eV on average (0.9% of their size, and 0.06 eV at most). Cells of twice the size moved 15 solution energies by 0.05 eV on average (1.4% of their size, and 0.19 eV at most). VASP in our DFT code's place moved 9 solution energies by 0.01 eV on average (0.3% of their size, and 0.03 eV at most).", "doubts": ["Some of these results are doubtful; see the notes after them."], "host": {"name": "IrO₂", "structure": "rutile", "space_group": "P4_2/mnm (136)", "r²SCAN lattice constants, Å": [4.488, 4.488, 3.161], "r²SCAN bulk modulus, GPa": 305, "supercell": "144 sites, at least 12.69 Å from their images", "formation energy, eV per atom": {"r²SCAN": -0.95, "PBEsol": -0.88, "RPBE": -0.61, "optB86b-vdW": -0.95}, "r²SCAN mean Bader charges, e": {"Ir": 1.86, "O": -0.93}, "r²SCAN chemical potentials, in eV from the pure elements'": {"Ir-rich": {"Ir": 0.0, "O": -1.43}, "O-rich": {"Ir": -2.86, "O": 0.0}}}, "sites": {"on the Ir site": {"solution energy, eV": {"against pure Ir": {"r²SCAN": 0.99, "PBEsol": 0.91, "RPBE": 0.68, "optB86b-vdW": 0.88}, "Ir-rich": {"r²SCAN": 0.99, "PBEsol": 0.91, "RPBE": 0.68, "optB86b-vdW": 0.88}, "O-rich": {"r²SCAN": -1.86, "PBEsol": -1.75, "RPBE": -1.15, "optB86b-vdW": -1.96}}, "agreement": "r²SCAN, PBEsol, RPBE and optB86b-vdW put its value against pure Ir from 0.68 to 0.99 eV, a spread of 31% of r²SCAN's value.", "in r²SCAN": {"guest's nearest atoms' distances, Å": {"O": [1.94, 1.95, 2.05, 2.05, 2.05, 2.05]}, "guest's Bader charge, e": 1.37, "guest's Bader volume, Å³": 8.3, "guest's moment, μB": 0.75, "relaxation volume, Å³": -1.7, "those distances in the perfect crystal, Å": {"O": [1.96, 1.96, 1.99, 1.99, 1.99, 1.99]}, "guest's distance from the site, Å": 0.0, "largest move of a host atom, Å": 0.06, "strain energy of the fixed cell, eV": 0.0, "atoms around the guest (x y z from it, Å)": "O -1.37 -1.38 0.00; O 1.38 1.37 0.00; O -0.87 0.88 -1.64; O -0.88 0.88 1.64; O 0.88 -0.88 -1.64; O 0.88 -0.88 1.64; Ir 0.00 0.00 -3.15; Ir 0.00 0.00 3.15; O -3.08 1.37 0.00; O -1.37 3.09 0.00; O 3.09 -1.37 0.00; O 1.38 -3.09 0.00"}}, "on the O site": {"solution energy, eV": {"against pure O": {"r²SCAN": 4.86, "PBEsol": 4.96, "RPBE": 4.32, "optB86b-vdW": 4.91}, "Ir-rich": {"r²SCAN": 3.43, "PBEsol": 3.63, "RPBE": 3.4, "optB86b-vdW": 3.49}, "O-rich": {"r²SCAN": 4.86, "PBEsol": 4.96, "RPBE": 4.32, "optB86b-vdW": 4.91}}, "agreement": "r²SCAN, PBEsol, RPBE and optB86b-vdW put its value against pure O from 4.32 to 4.96 eV, a spread of 13% of r²SCAN's value.", "in r²SCAN": {"guest's nearest atoms' distances, Å": {"O": [2.04, 2.32, 2.32, 2.47, 2.47], "Ir": [2.27, 2.39, 2.39, 2.54]}, "guest's Bader charge, e": 0.51, "guest's Bader volume, Å³": 10.0, "guest's moment, μB": 0.0, "relaxation volume, Å³": 6.0, "those distances in the perfect crystal, Å": {"Ir": [1.96, 1.99, 1.99], "O": [2.43]}, "guest's distance from the site, Å": 1.16, "largest move of a host atom, Å": 0.13, "strain energy of the fixed cell, eV": 0.02, "atoms around the guest (x y z from it, Å)": "O -1.79 0.97 0.00; Ir -0.50 -2.22 0.00; O 0.45 1.62 -1.59; O 0.45 1.62 1.59; Ir 1.81 0.16 -1.55; Ir 1.81 0.16 1.55; O -1.37 -1.30 -1.58; O -1.37 -1.30 1.59; Ir -0.45 2.50 0.00; O 2.68 1.00 0.00; Ir -2.73 0.14 -1.59; Ir -2.73 0.14 1.59; O 0.92 -0.70 -3.14; O 0.92 -0.70 3.14; O 0.40 -2.98 -1.58; O 0.40 -2.98 1.58"}}, "added, as an interstitial": {"solution energy, eV": {"r²SCAN": 2.83, "PBEsol": 3.11, "RPBE": 3.09, "optB86b-vdW": 2.99}, "agreement": "r²SCAN, PBEsol, RPBE and optB86b-vdW put it from 2.83 to 3.11 eV, a spread of 10% of r²SCAN's value.", "in r²SCAN": {"form": "The guest lies off the sites, 1.81 Å from the nearest.", "guest's nearest atoms' distances, Å": {"O": [1.96, 1.96, 1.96, 1.96], "Ir": [2.49, 2.49, 2.49, 2.49]}, "guest's Bader charge, e": 0.9, "guest's Bader volume, Å³": 8.4, "guest's moment, μB": 0.0, "relaxation volume, Å³": 9.6, "atoms around the guest (x y z from it, Å)": "O 1.50 -0.97 0.82; O -1.50 0.97 0.82; O 0.97 1.50 -0.82; O -0.97 -1.50 -0.82; Ir 0.02 2.35 0.81; Ir -0.02 -2.35 0.81; Ir 2.35 -0.02 -0.82; Ir -2.35 0.02 -0.82; O 0.88 1.41 2.37; O -0.88 -1.41 2.37; O 1.41 -0.88 -2.38; O -1.41 0.88 -2.38; Ir 2.27 0.00 2.38; Ir -2.27 0.00 2.38; Ir 0.00 2.27 -2.39; Ir 0.00 -2.27 -2.39; O 3.15 0.84 0.79; O -3.15 -0.84 0.79; O -0.84 3.15 -0.79; O 0.84 -3.15 -0.79", "strain energy of the fixed cell, eV": 0.06}}}, "compared": {"Ir-rich": {"lowest of these sites": {"r²SCAN": "Ir site", "PBEsol": "Ir site", "RPBE": "Ir site", "optB86b-vdW": "Ir site"}, "each route's highest saddle over the guest on its lowest site, eV": {"as an interstitial": {"r²SCAN": 1.91, "PBEsol": 2.3, "RPBE": 2.48, "optB86b-vdW": 2.19}, "by Ir vacancies": {"r²SCAN": 8.52, "PBEsol": 7.46, "RPBE": 6.16, "optB86b-vdW": 7.42}}, "lowest of these routes": {"r²SCAN": "as an interstitial", "PBEsol": "as an interstitial", "RPBE": "as an interstitial", "optB86b-vdW": "as an interstitial"}}, "O-rich": {"lowest of these sites": {"r²SCAN": "Ir site", "PBEsol": "Ir site", "RPBE": "Ir site", "optB86b-vdW": "Ir site"}, "each route's highest saddle over the guest on its lowest site, eV": {"as an interstitial": {"r²SCAN": 4.76, "PBEsol": 4.95, "RPBE": 4.3, "optB86b-vdW": 5.03}, "by Ir vacancies": {"r²SCAN": 5.66, "PBEsol": 4.81, "RPBE": 4.34, "optB86b-vdW": 4.58}}, "lowest of these routes": {"r²SCAN": "as an interstitial", "PBEsol": "by Ir vacancies", "RPBE": "as an interstitial", "optB86b-vdW": "by Ir vacancies"}}}, "notes_on_the_results": {"doubts": ["The final run for the guest on the Ir site fell 0.22 eV into another electronic or magnetic state, and the atoms weren't relaxed again.", "The route as an interstitial has doubts, which its own record lists.", "The route by Ir vacancies has doubts, which its own record lists."]}, "run_times": ["r²SCAN relaxation of the perfect supercell, in our DFT code (144 atoms): 59 s on 16 vCPUs (AMD EPYC).", "r²SCAN single points at the full cutoff, on the fine mesh with a search for lower electronic states, and on the coarse mesh, in our DFT code, 8 runs (144 to 145 atoms): 539 to 1,654 s each on 32 vCPUs (AMD EPYC).", "single points in PBEsol, RPBE, optB86b-vdW, in our DFT code, 4 runs (144 to 145 atoms): 159 to 6,475 s each on 8 vCPUs (AMD EPYC).", "relaxations of a reference crystal or molecule in each functional, in our DFT code, 8 runs (1 to 6 atoms): 6 to 46 s each on 8 vCPUs (AMD EPYC).", "a search for single sites' forms with the learned potential PET-MAD-S 1.6, which only proposes structures, 2 runs (144 atoms): 196 to 205 s each on 4 vCPUs (AMD EPYC).", "r²SCAN relaxations of one site, in our DFT code, 2 runs (144 atoms): 103 to 128 s each on 8 vCPUs (AMD EPYC).", "a search for forms and paths with the learned potential PET-MAD-S 1.6, which only proposes structures (145 atoms): 925 s on 8 vCPUs (Intel Xeon).", "a stretch of the search for the lowest path, which is many r²SCAN relaxations and elastic bands, in our DFT code, 2 runs (145 atoms): 2,169 to 2,780 s each on 16 vCPUs (AMD EPYC).", "single points in HSE06, in our DFT code (145 atoms): 73 s on one H200."]}